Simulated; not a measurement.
{"material": "amorphous In₅₅Zn₂₆W₁₉ oxide", "nominal_atomic_percent": {"In": 20.72, "O": 62.34, "W": 7.16, "Zn": 9.79}, "how_its_cells_were_made": "The learned potential PET-MAD-S 1.6 cooled 6 melts of about 98 atoms (starting temperature 3000 to 3500 K) at 65 to 77 K/ps, with its pressure corrected to DFT's, to 45% of their starting temperature, and then to 300 K in a few ps. VASP, in r²SCAN+rVV10 without spin, then relaxed each glass's atoms and volume at 0 K. Springs kept the hot anions from pairing. So fast a quench leaves more disorder than a real glass has, and the composition may really crystallise or unmix.", "cell": "Number 2 of 6. One cell's values scatter about the glass's.", "atoms_in_the_cell": {"In": 20, "O": 60, "W": 7, "Zn": 9}, "structure": {"method": "A learned potential's quench, last relaxed in r²SCAN+rVV10 by our DFT code.", "cubic_cell_side_angstrom": 10.837, "positions_angstrom": {"In": [[8.39, 9.7, 8.72], [3.06, 1.65, 9.86], [8.91, 2.06, 7.02], [5.61, 1.22, 6.92], [8.66, 3.09, 1.67], [7.61, 9.82, 5.44], [5.49, 4.17, 8.46], [0.58, 3.46, 5.04], [2.88, 9.17, 1.33], [6.92, 1.67, 9.93], [5.12, 9.75, 9.7], [0.55, 4.77, 8.17], [5.07, 8.36, 6.6], [8.06, 6.31, 6.78], [8.76, 4.73, 9.53], [6.93, 9.51, 1.31], [2.1, 0.88, 3.31], [5.24, 4.18, 5.18], [10.49, 7.29, 10.8], [1.33, 9.59, 9.37]], "O": [[7.6, 3.52, 10.77], [5.88, 0.27, 0.38], [7.05, 5.56, 8.51], [4.66, 3.1, 6.85], [5.31, 2.24, 4.31], [9.51, 1.02, 2.04], [1.19, 0.85, 9.06], [6.39, 0.04, 8.48], [1.97, 4.95, 1.48], [0.86, 10.01, 1.7], [3.28, 7.69, 2.82], [4.67, 5.79, 7.04], [9.7, 5.98, 7.99], [7.0, 8.71, 10.07], [9.6, 3.68, 5.87], [3.46, 5.12, 4.72], [1.87, 7.91, 10.62], [2.03, 2.23, 0.79], [9.21, 9.47, 4.05], [0.63, 8.18, 4.79], [1.62, 4.61, 6.42], [7.33, 8.27, 6.92], [6.85, 10.58, 3.33], [0.18, 5.29, 10.29], [8.4, 2.56, 3.75], [8.77, 0.66, 9.78], [10.42, 7.33, 2.15], [1.74, 2.85, 3.55], [9.02, 9.36, 1.35], [0.72, 5.46, 4.06], [7.44, 1.24, 5.6], [2.86, 0.52, 5.33], [2.04, 3.68, 9.51], [0.82, 1.89, 6.58], [4.35, 8.24, 8.53], [4.9, 2.7, 9.93], [3.62, 0.05, 2.34], [6.71, 2.07, 2.01], [4.88, 5.7, 10.13], [9.09, 6.65, 4.86], [8.49, 6.44, 10.82], [2.23, 6.23, 8.13], [5.42, 7.59, 4.62], [7.01, 5.02, 5.48], [8.95, 4.91, 2.64], [7.1, 2.64, 7.99], [5.18, 5.61, 2.53], [10.42, 3.0, 0.54], [3.57, 0.86, 7.9], [1.32, 9.83, 7.12], [4.96, 8.5, 1.21], [6.94, 7.72, 2.44], [4.26, 3.21, 1.93], [3.17, 10.35, 10.32], [2.99, 7.67, 5.93], [9.21, 10.56, 6.85], [0.32, 0.16, 4.08], [5.55, 10.21, 5.87], [10.25, 8.83, 9.43], [9.97, 3.16, 8.58]], "W": [[1.23, 3.82, 0.34], [10.6, 6.92, 3.92], [2.06, 0.64, 6.89], [6.87, 1.52, 3.74], [5.07, 7.34, 2.88], [2.99, 5.99, 6.42], [10.07, 10.28, 2.52]], "Zn": [[3.35, 6.89, 9.62], [3.03, 4.22, 3.0], [10.39, 1.63, 9.76], [10.65, 9.85, 5.62], [4.76, 1.42, 1.58], [8.49, 4.45, 4.45], [8.2, 6.44, 1.89], [6.6, 6.84, 9.95], [4.86, 4.35, 0.62]]}}, "density": {"method": "The volume that VASP's r²SCAN+rVV10 gave after the learned potential's quench.", "known_error": "It was 4% from the measured density (root mean square) in 45 oxide glasses and dense films.", "g_per_cm3": 6.7}, "thermal_conductivity": {"method": "Calculated by the harmonic theory of Allen and Feldman, in r²SCAN+rVV10 without spin, by our plane-wave PAW DFT code. That relaxed the cell's atoms again at its volume, to 0.003 eV/Å, and found its force constants by perturbation theory, at 500 eV and Γ. They were interpolated to 4×4×4 wavevectors, with the long-ranged forces of the Born charges. A mode's diffusivity sums its couplings to the others by the heat flux, and we gave that sum's delta function a Gaussian's standard deviation of 1 meV, which is four spacings of the lower half of the modes. The modes have Bose–Einstein statistics, and the structure is frozen at every temperature. Anharmonicity, the long free paths of sound waves, any electrons' heat and a film's interfaces are left out.", "known_error": "It usually reads low, and it failed its check on films. For about 55 bulk oxide glasses at room temperature, it gave a median 0.8 of the measured value, and 0.65 to 1.1 for eight in ten. About a quarter of those were measured as diffusivities, which we multiplied by our own heat capacities. For 19 oxide and nitride films the median was 0.8 too, but that range was 0.5 to 1.6, and it predicted the changes between one laboratory's films no better than assuming none. In–Zn and In–Ga–Zn oxides read 0.45 to 0.75, and no oxide of Hf or Zr could be checked. Other temperatures are nearly unchecked, and the cold values can be much lower still, as Si₃N₄'s was at 100 K.", "cautions": ["Some of these results are doubtful; see the notes after them."], "at_300_k_w_per_m_k": 0.662, "along_x_y_and_z_at_300_k_w_per_m_k": [0.633, 0.673, 0.68], "by_temperature_w_per_m_k": {"100 K": 0.397, "150 K": 0.506, "200 K": 0.579, "250 K": 0.628, "300 K": 0.662, "400 K": 0.704, "500 K": 0.727, "600 K": 0.741}, "notes_on_the_results": {"cautions": ["In this cell, some interpolated modes away from Γ are imaginary, and are left out."]}}, "dielectric_response": {"method": "Perturbation theory in r²SCAN+rVV10 by our DFT code, on a shifted 2×2×2 mesh, with the ions' part from the harmonic modes at Γ. One soft mode can dominate that part in a cell.", "known_error": "These weren't themselves checked against measurements. In 356 oxide cells both constants were a median 2% above those of a method in VASP, whose static constant erred by about 25% against measured oxides. That one was 1.6 to 1.8 times too high for five of nine films with much La or Zr, and only 0.4 to 0.6 of the four highest measured constants, those of Nb₂O₅, SrTa₂O₆, LaLuO₃ and a bismuth borate.", "electronic_dielectric_constant": 4.24, "static_dielectric_constant": 15.6, "mean_born_charges_e": {"In": 3.36, "O": -2.04, "W": 5.06, "Zn": 2.19}}, "run_times": ["r²SCAN+rVV10 relaxation, perturbation theory with a field and Allen–Feldman sums in our DFT code (96 atoms): 636 s on 16 vCPUs (AMD EPYC)."]}